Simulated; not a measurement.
{"formula": "Ho3Cu4Sn4", "space_group": "Immm", "property": "Bader charges", "method": {"name": "r²SCAN, with Bader's analysis of the density", "program": "our DFT code", "known_error": "In our tests on ten compounds of lanthanides with 4f in the core, our DFT code's charge on the lanthanide was 0.03 to 0.08 e higher than VASP's, and no other element's differed by more."}, "notes": ["Sites are numbered by element in the order of the structure's list, and are given only where an element's atoms differ by 0.05 e or more.", "A Bader charge is not an oxidation state: in a salt it's usually smaller, and in an alloy it also counts how the atoms share the space.", "Our own script averages the atoms' charges, and gives any maximum of the density on a bond between two like atoms of a non-metal or metalloid to those atoms.", "Electrons between the atoms, as in an electride, count as an atom's unless the density has a maximum there.", "The values leave out spin–orbit coupling.", "The remaining notes are on the crystal's structure and ground state.", "Ho is calculated as trivalent, with its 4f electrons held in the core, so their moment and levels are left out. Its PAW file is pslibrary's, regenerated with an added f projector that was set by agreement with VASP.", "r²SCAN puts grey tin, the reference for Sn, about 0.1 eV per atom too far below white tin, the metal (against the real difference in Mehl et al., arXiv:2010.07168). So a metal's formation energy can be about 0.1 eV too high for each Sn atom, as our fit to measured intermetallics also finds, with a wide scatter. That changes its energy above the hull only where elemental Sn is a competing phase.", "The ground state's values with spin–orbit coupling are our DFT code's without it, plus the changes that VASP finds in r²SCAN, since our DFT code can't add it with our PAW files that hold 4f electrons in the core."], "structure": {"cell": {"a": 4.425, "b": 6.903, "c": 14.577}, "sites": [["Ho", "2a", 0, 0, 0], ["Ho", "4j", 0.5, 0, 0.3684], ["Cu", "8l", 0, 0.3125, 0.3291], ["Sn", "4h", 0, 0.2029, 0.5], ["Sn", "4i", 0, 0, 0.2163]], "relaxed_in": "r²SCAN", "starting_structure": "a calculated one from the Materials Project"}, "values": {"mean_charges_e": {"Ho": 1.54, "Cu": -0.36, "Sn": -0.79}, "charges_of_unlike_sites_e": {"Ho1": 1.49, "Ho2": 1.56, "Sn1": -1.03, "Sn2": -0.54}, "mean_basin_volumes_Å3": {"Ho": 17.3, "Cu": 16.1, "Sn": 26.6}}, "ground_state": {"method": "r²SCAN", "program": "our DFT code", "energy_above_hull_meV_per_atom": 10, "magnetic_order_without_4f_moments": "none"}, "run_times": {"this_property": ["Our DFT code, r²SCAN single point with Bader charges (11 atoms, 432 k-points): 49 s on 4 vCPUs (AMD EPYC)."]}}